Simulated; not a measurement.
{"series": "The size of Y on a site in metals", "what_changes": "the host", "about": "These values are gathered from the members' own records, and the series may have further members that aren't given here. A pair of members is compared in the methods that have both. The methods disagree on it if two put it in opposite orders, each by more than any stated margin, and it's otherwise too close to tell if one is within that margin. Signs are counted likewise. A percentage is null where the mean size is within the margin. Agreement between methods doesn't show that they're right.", "quantities": [{"quantity": "the relaxation volume, in Å³", "methods_and_checks": ["Plane-wave PAW DFT, from supercells' stresses, with each method on its own lattice. On about 4×4×4 k-points the main method (PBEsol, or RPBE in Fe, Co and Ni) missed 63 measured volumes of solutes and vacancies in elemental metals by just over 25% of their mean size on average, with every clear sign right, which narrowly fails a mark that was set beforehand. It was worst in iron and for both vacancies that were checked, whose contractions came out about twice the measured ones. No compound was checked. The series' departures from straight lines depend on the k-mesh, and are unsure."], "members": [{"member": "bcc Fe", "RPBE": 15.8, "PBEsol": 12.6}, {"member": "bcc Mo", "PBEsol": 6.9, "r²SCAN": 7.7, "RPBE": 8.1}, {"member": "bcc Nb", "PBEsol": 8.4, "r²SCAN": 9.9, "RPBE": 10.3}, {"member": "bcc Ta", "PBEsol": 7.6, "r²SCAN": 8.5, "RPBE": 8.9}, {"member": "bcc W", "PBEsol": 6.2, "r²SCAN": 6.9, "RPBE": 7.2}, {"member": "fcc Al", "PBEsol": 16.2, "r²SCAN": 17.9, "RPBE": 18.1}, {"member": "fcc Au", "PBEsol": 7.8, "r²SCAN": 8.4, "RPBE": 8.9}, {"member": "fcc Co", "RPBE": 14.8, "PBEsol": 12.4}, {"member": "fcc Cu", "PBEsol": 15.6, "r²SCAN": 16.7, "RPBE": 17.9}, {"member": "fcc Ir", "PBEsol": 7.5, "r²SCAN": 8.2, "RPBE": 8.5}, {"member": "fcc Ni", "RPBE": 14.4, "PBEsol": 12.5}, {"member": "fcc Pt", "PBEsol": 7.0, "RPBE": 8.1}, {"member": "fcc Rh", "PBEsol": 8.9, "r²SCAN": 9.5, "RPBE": 10.2}, {"member": "hcp Co", "RPBE": 14.6, "PBEsol": 12.2}, {"member": "hcp Ru", "PBEsol": 9.1, "r²SCAN": 9.9, "RPBE": 10.4}], "agreement": {"margin": 0.7, "PBEsol against RPBE": {"on_each_member's_sign": {"agree": 15, "disagree": 0}, "on_each_pair's_order": {"agree": 85, "disagree": 0, "too_close_to_tell": 20}, "mean_difference": -1.69, "mean_absolute_difference_as_percent_of_the_mean_size": 14.4, "mean_absolute_difference_in_changes_between_members_as_percent_of_their_mean_size": 17.2}, "r²SCAN against RPBE": {"on_each_member's_sign": {"agree": 10, "disagree": 0}, "on_each_pair's_order": {"agree": 36, "disagree": 0, "too_close_to_tell": 9}, "mean_difference": -0.49, "mean_absolute_difference_as_percent_of_the_mean_size": 4.5, "mean_absolute_difference_in_changes_between_members_as_percent_of_their_mean_size": 7.2}}}]}